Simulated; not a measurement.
{"formula": "Tl3Pb2Br8", "space_group": "C2/m", "property": "band gap", "method": {"name": "HSE06, without phonons or spin–orbit coupling", "program": "dft", "known_error": "In our tests HSE06 and r²SCAN disagreed on which magnets are half-metals, as on Co₂MnSi and Co₂FeSi, and we have no test of one spin's gap against measurement."}, "notes": ["HSE06 exaggerates a metal's splitting of the spins, and can make a half-metal of one that really has no such gap, or no moments.", "The calculation keeps the crystal's symmetry, so it could miss a gap that needs orbitals or charges to order, or atoms to pair.", "The remaining notes are on the crystal's structure and ground state.", "Without a U, r²SCAN+rVV10 can turn an insulating oxide or halide with moments into a metal.", "r²SCAN+rVV10 can give a metal moments that are too large, or that the real one lacks, and can choose the wrong order."], "caution": "The crystal's structure or ground state is in some doubt; see the notes after the results.", "values": {"band_gap_eV": 0.0, "gap_of_one_spin_eV": 2.76, "sizes_of_the_largest_moments_within_atomic_spheres_μB": {"Br": 0.14, "Tl": 0.12}}, "structure": {"cell": {"a": 15.701, "b": 8.837, "c": 7.111, "beta": 110.4}, "sites": [["Tl", "2a", 0, 0, 0], ["Tl", "4h", 0, 0.2634, 0.5], ["Pb", "4i", 0.2503, 0, 0.4815], ["Br", "4i", 0.1311, 0, 0.7407], ["Br", "4i", 0.3671, 0, 0.23], ["Br", "8j", 0.1332, 0.2649, 0.2437]], "relaxed_in": "r²SCAN+rVV10", "starting_structure": "a calculated one from the Alexandria database"}, "ground_state": {"method": "r²SCAN+rVV10", "program": "dft", "energy_above_hull_meV_per_atom": 121, "band_gap_eV": 0.0, "band_gap_with_spin_orbit_eV": 0.0, "magnetic_order": "ferromagnetic", "kind_of_order_is_decided_in_this_method": false}, "notes_on_the_results": {"notes": ["It is a half-metal in HSE06: the majority spin has a gap of 2.76 eV, with the Fermi level about 0.2 eV above the gap's lower edge.", "In r²SCAN+rVV10 it isn't a half-metal.", "The remaining notes are on the crystal's structure and ground state.", "The crystal's relaxation moved far from the starting structure.", "The magnetic order is undecided, since the lowest states are too close to rank with confidence."]}, "run_times": {"this_property": ["HSE06 single point with band energies (13 atoms, 32 k-points, bands at 10 k-points, spin-polarised): 94 s on 32 vCPUs (Intel Xeon)."]}}